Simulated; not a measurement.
{"material": "amorphous Zr₅₂Y₄₈ oxide", "nominal_atomic_percent": {"O": 63.77, "Y": 17.39, "Zr": 18.84}, "how_its_cells_were_made": "The learned potential PET-MAD-S 1.6 cooled 6 melts of about 102 atoms (starting temperature 4000 to 4400 K) at 93 to 290 K/ps, with its pressure corrected to DFT's, to 45% of their starting temperature, and then to 300 K in a few ps. VASP, in r²SCAN+rVV10 without spin, then relaxed each glass's atoms and volume at 0 K. Springs kept the hot anions from pairing. So fast a quench leaves more disorder than a real glass has, and the composition may really crystallise or unmix.", "remarks": ["Some of these results are doubtful; see the notes after them."], "cell": "Number 5 of 5. One cell's values scatter about the glass's.", "atoms_in_the_cell": {"O": 65, "Y": 18, "Zr": 19}, "structure": {"method": "A learned potential's quench, last relaxed in r²SCAN+rVV10 by our DFT code.", "cubic_cell_side_angstrom": 11.143, "positions_angstrom": {"O": [[10.87, 2.42, 0.34], [9.44, 1.08, 6.87], [4.16, 8.61, 1.83], [6.57, 6.57, 6.76], [8.9, 0.14, 1.39], [1.23, 8.61, 3.49], [4.65, 4.52, 6.61], [2.52, 0.43, 10.56], [0.57, 3.59, 5.88], [9.34, 5.77, 5.08], [4.58, 4.88, 2.35], [0.39, 7.05, 6.19], [2.51, 5.48, 5.44], [1.58, 4.27, 3.02], [7.63, 2.38, 0.06], [6.73, 7.24, 9.7], [2.15, 3.01, 10.97], [3.03, 0.35, 4.37], [9.79, 3.13, 8.65], [0.2, 10.73, 0.19], [6.99, 4.54, 9.45], [9.3, 7.81, 10.56], [5.12, 2.61, 4.55], [4.23, 6.51, 10.54], [7.18, 9.61, 0.87], [4.59, 8.21, 7.56], [9.55, 5.08, 0.07], [2.05, 8.75, 10.82], [3.04, 10.4, 8.32], [10.17, 6.3, 2.86], [7.8, 7.98, 3.99], [7.05, 2.89, 6.78], [9.51, 8.71, 6.67], [0.24, 1.03, 2.72], [8.23, 11.13, 9.83], [7.18, 6.3, 1.38], [0.63, 0.91, 5.61], [4.65, 0.45, 6.83], [2.89, 2.36, 6.11], [2.93, 5.94, 8.21], [5.02, 9.51, 10.28], [2.82, 2.19, 2.18], [4.25, 7.6, 4.71], [2.36, 10.6, 2.04], [4.63, 3.33, 0.25], [0.97, 0.63, 8.1], [7.87, 0.47, 4.71], [6.74, 9.84, 7.24], [10.21, 8.78, 1.56], [1.5, 8.31, 8.36], [4.76, 0.5, 0.79], [3.98, 2.93, 8.42], [6.76, 1.27, 2.37], [6.86, 4.98, 4.53], [7.93, 3.94, 2.42], [0.33, 6.35, 9.59], [10.42, 9.57, 9.07], [1.68, 5.67, 0.47], [2.54, 9.5, 5.71], [9.56, 2.54, 4.02], [5.77, 1.06, 9.51], [1.27, 3.47, 8.4], [5.33, 10.1, 3.79], [9.22, 6.15, 8.09], [9.95, 10.09, 3.9]], "Y": [[2.66, 7.52, 6.52], [4.62, 5.33, 4.5], [7.98, 5.06, 6.56], [0.39, 5.29, 4.58], [0.18, 4.08, 10.15], [7.6, 10.16, 3.07], [8.72, 10.39, 7.76], [9.27, 2.27, 1.69], [5.85, 7.79, 0.47], [7.29, 2.65, 4.19], [7.77, 2.44, 8.99], [10.05, 8.03, 4.71], [6.16, 8.36, 5.71], [10.78, 6.77, 0.83], [6.49, 4.24, 0.78], [5.26, 6.1, 8.49], [1.67, 2.23, 4.13], [4.62, 1.05, 2.99]], "Zr": [[3.36, 9.36, 3.77], [5.05, 2.43, 6.62], [10.71, 7.6, 8.0], [2.58, 4.19, 7.07], [1.25, 10.19, 9.38], [0.33, 10.04, 2.43], [5.05, 10.06, 8.33], [2.56, 0.21, 6.48], [6.78, 0.47, 0.28], [1.33, 1.37, 0.87], [8.16, 5.9, 3.21], [9.85, 0.77, 4.83], [11.13, 2.25, 7.36], [2.33, 6.89, 9.97], [2.92, 4.23, 1.44], [8.37, 6.13, 9.89], [9.4, 9.84, 11.07], [3.55, 9.93, 0.5], [3.96, 1.98, 10.15]]}}, "density": {"method": "The volume that VASP's r²SCAN+rVV10 gave after the learned potential's quench.", "known_error": "It was 4% from the measured density (root mean square) in 45 oxide glasses and dense films.", "g_per_cm3": 5.25}, "thermal_conductivity": {"method": "Calculated by the harmonic theory of Allen and Feldman, in r²SCAN+rVV10 without spin, by our plane-wave PAW DFT code. That relaxed the cell's atoms again at its volume, to 0.003 eV/Å, and found its force constants by perturbation theory, at 500 eV and Γ. They were interpolated to 4×4×4 wavevectors, with the long-ranged forces of the Born charges. A mode's diffusivity sums its couplings to the others by the heat flux, and we gave that sum's delta function a Gaussian's standard deviation of 1 meV, which is four spacings of the lower half of the modes. The modes have Bose–Einstein statistics, and the structure is frozen at every temperature. Anharmonicity, the long free paths of sound waves, any electrons' heat and a film's interfaces are left out.", "known_error": "It usually reads low, and it failed its check on films. For about 55 bulk oxide glasses at room temperature, it gave a median 0.8 of the measured value, and 0.65 to 1.1 for eight in ten. About a quarter of those were measured as diffusivities, which we multiplied by our own heat capacities. For 19 oxide and nitride films the median was 0.8 too, but that range was 0.5 to 1.6, and it predicted the changes between one laboratory's films no better than assuming none. In–Zn and In–Ga–Zn oxides read 0.45 to 0.75, and no oxide of Hf or Zr could be checked. Other temperatures are nearly unchecked, and the cold values can be much lower still, as Si₃N₄'s was at 100 K.", "at_300_k_w_per_m_k": 0.978, "along_x_y_and_z_at_300_k_w_per_m_k": [0.977, 0.962, 0.994], "by_temperature_w_per_m_k": {"100 K": 0.498, "150 K": 0.694, "200 K": 0.827, "250 K": 0.917, "300 K": 0.978, "400 K": 1.05, "500 K": 1.09, "600 K": 1.11}}, "dielectric_response": {"method": "Perturbation theory in r²SCAN+rVV10 by our DFT code, on a shifted 2×2×2 mesh, with the ions' part from the harmonic modes at Γ. One soft mode can dominate that part in a cell.", "known_error": "These weren't themselves checked against measurements. In 356 oxide cells both constants were a median 2% above those of a method in VASP, whose static constant erred by about 25% against measured oxides. That one was 1.6 to 1.8 times too high for five of nine films with much La or Zr, and only 0.4 to 0.6 of the four highest measured constants, those of Nb₂O₅, SrTa₂O₆, LaLuO₃ and a bismuth borate.", "electronic_dielectric_constant": 4.23, "static_dielectric_constant": 20.1, "mean_born_charges_e": {"O": -2.49, "Y": 3.85, "Zr": 4.87}}, "notes_on_the_results": {"remarks": ["2 of the 6 melts showed Bragg peaks at first, and ended amorphous only when cooled again, faster.", "1 of the 6 melts ended with crystallites or stacked layers, and is left out."]}, "run_times": ["r²SCAN+rVV10 relaxation, perturbation theory with a field and Allen–Feldman sums in our DFT code (102 atoms): 642 s on 16 vCPUs (AMD EPYC)."]}